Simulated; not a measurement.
{"step": "O–H → H on another O, sought towards the channel's middle, in a cell of charge +1", "site": "one of the stack's own O atoms", "place": "0.3 Å into the amorphous InGa₃Zn₂O₈ from interface 1, amorphous InGa₃Zn₂O₈ under amorphous Al₂O₃", "stack": "amorphous Al₂O₃ on amorphous InGa₃Zn₂O₈", "series": ["a proton's hop in amorphous InGa₃Zn₂O₈, towards the channel's middle, in a stack of amorphous Al₂O₃ on amorphous InGa₃Zn₂O₈, by its depth at interface 1, amorphous InGa₃Zn₂O₈ under amorphous Al₂O₃"], "model": "The clean cell has 270 atoms and is 11.0 × 11.0 Å in the plane. It repeats 14 Å of amorphous InGa₃Zn₂O₈ and 11 Å of amorphous Al₂O₃, with no vacuum. The periodic stack has 14 Å of amorphous InGa₃Zn₂O₈ and 11 Å of amorphous Al₂O₃, with two abrupt interfaces and no hydrogen. Both glasses were melted and quenched together, with walls to keep their cations from mixing, on the learned potential NEP89, and then annealed on the learned potential PET-MAD, while a restraint kept the layers from polarising along the normal. This one was chosen from 8 that r²SCAN relaxed, by their energies, gaps, built-in fields and odd coordinations. It was quenched as InGaZnO₄, and Ga then replaced half of the In, evenly in depth and on the sites with fewer neighbours. r²SCAN aged it by keeping whichever of 1022 local disturbances lowered it, and relaxed its atoms and its period at a fixed area. The glass rearranged on that replacement, with atoms moving by up to 2.2 Å, so a site may have other neighbours than in the InGaZnO₄ stack. It is one model of many possible local structures.", "method": "Plane-wave PAW DFT in our DFT code, with waves that fade out about a cutoff of 510 eV and end at 561, the one k-point (¼, ¼, ¼) and 0.01 eV of Gaussian smearing. A model of springs sketched routes for this step, with its possible partners and the sides from which they meet. A learned potential followed those, and proposed 3 routes. The meta-GGA r²SCAN took a single point at each one's top, and relaxed the ends of each, with all atoms free in a fixed lattice. It ran a climbing-image nudged elastic band of five inner images on 1 of them. The screened hybrid HSE06 then relaxed that route's ends and band again. The values in the double range-separated hybrid HISS are single points on HSE06's structures. A charge's periodic images are removed by this study's own solution of Komsa and Pasquarello's model for layered dielectrics. A band edge is the bulk's in the same functional, lined up by the potential in its layer. Every functional's start, top and end were solved with a search for lower electronic states. This is one step at one site of one model, and another mechanism can be lower. The energies have no vibrations, tunnelling or temperature.", "known_errors": "Against 10 measured activation energies of H₂'s reaction with dangling bonds and of the H's loss, with zero-point terms, HSE06 was 0.35 eV off on average (16% of their size). That missed our marks, but beat predicting no change between like cases. The others' mean misses were: HISS 0.36 eV (17%), r²SCAN 0.39 eV (18%). At the Si and Ge of a channel, its barriers counted from H₂ in the gas were on average 0.33 eV too low (21%), and its energies to free an H atom 0.48 eV too high (18%). Some of the measured barriers count from H₂ dissolved in the oxide, which could move that first error by 0.1 eV (6%) either way. Those are all in Si, SiGe, SiC or SiO₂, and no other material's, passivant's or step's energy was checked. In 162 cases drawn at random, a wider search from another seed found a top over 0.1 eV lower in r²SCAN for 11, by up to 1.05 eV (65% of its barrier). In 124 cases, VASP's r²SCAN barrier on the same structures differed by 0.01 eV on average (0.9%).", "conventions": "The reaction energy is the end's less the start's. Each is this route's own local minimum, with the reactants or the products side by side, and their lowest form can lie well under it. Atoms keep their numbers in the clean stack, but for added ones and the site's own H, which follow those, and z runs across the layers. Each near atom is given in one periodic image, so a bond may cross the cell's edge. An IAO charge is an atom's charge in our DFT code's intrinsic atomic orbitals. This thin cell's gap is wider than the bulk's, so it can hold a carrier on atoms that it would leave in a thick layer.", "bonds_in_HSE06": {"broken": ["O216–H271"], "formed": ["O112–H271"]}, "barrier_eV": {"HSE06": 0.32, "HISS": 0.36, "r²SCAN": 0.34}, "reverse_barrier_eV": {"HSE06": 0.69, "HISS": 0.78, "r²SCAN": 0.68}, "reaction_energy_eV": {"HSE06": -0.37, "HISS": -0.41, "r²SCAN": -0.34}, "agreement_of_the_functionals": {"spread_of_the_barrier": "0.04 eV, or 12% of HSE06's barrier", "all_give_the_reaction_energy_one_sign": true}, "paths": {"HSE06": {"distance_along_it_angstrom": [0.0, 0.57, 1.21, 1.64, 2.03, 2.46, 2.86], "uncorrected_energy_eV": [0.0, 0.02, 0.32, -0.11, -0.3, -0.36, -0.36], "lengths_angstrom": {"O112–H271": [2.2, 2.0, 1.29, 1.0, 0.97, 0.97, 0.97], "O216–H271": [0.97, 0.98, 1.19, 1.69, 2.04, 2.33, 2.55]}}, "r²SCAN": {"distance_along_it_angstrom": [0.0, 0.6, 0.78, 1.23, 1.7, 2.34, 2.7], "uncorrected_energy_eV": [0.0, 0.04, 0.1, 0.34, -0.08, -0.31, -0.33], "lengths_angstrom": {"O112–H271": [2.25, 1.98, 1.81, 1.29, 1.0, 0.97, 0.98], "O216–H271": [0.97, 0.98, 0.99, 1.2, 1.74, 2.27, 2.51]}}}, "hydrogen's_vibrations_in_r²SCAN": {"moving_atoms_with_all_others_held": ["H271"], "harmonic_modes_per_cm": {"start": [737, 875, 3550], "top": ["1048i", 1305, 1696], "end": [626, 1031, 3469]}, "zero_point_energy_to_add_eV": {"barrier": {"H": -0.134, "D": -0.095}, "reverse_barrier": {"H": -0.132, "D": -0.093}, "reaction_energy": {"H": -0.002, "D": -0.002}}}, "rates": {"about": "Estimates as (kT/h) exp(−barrier/kT), with any zero-point term above, and with no entropy or tunnelling. They are for atoms that already lie as at that end, so the supply of a reactant isn't in them. A barrier under 0.15 eV has none, nor has a path with no top between its ends, or an end that is held or that lies over a dip. The isotope ratio is from the harmonic partition functions of the modes above. An error of 0.1 eV is a factor of 18 at 125 °C, and of 6 at 400 °C.", "forward at 125 °C": {"log10_per_second": {"HSE06": 10.6, "HISS": 10.1, "r²SCAN": 10.3}, "spread_in_decades": 0.5, "rate_over_that_with_D_for_every_moving_H": 3.5}, "forward at 400 °C": {"log10_per_second": {"HSE06": 11.8, "HISS": 11.5, "r²SCAN": 11.6}, "spread_in_decades": 0.3, "rate_over_that_with_D_for_every_moving_H": 2.3}, "reverse at 125 °C": {"log10_per_second": {"HSE06": 5.9, "HISS": 4.7, "r²SCAN": 6.0}, "spread_in_decades": 1.3, "rate_over_that_with_D_for_every_moving_H": 3.5}, "reverse at 400 °C": {"log10_per_second": {"HSE06": 9.0, "HISS": 8.3, "r²SCAN": 9.0}, "spread_in_decades": 0.7, "rate_over_that_with_D_for_every_moving_H": 2.3}}, "electrons_in_HSE06": {"gap of amorphous InGa₃Zn₂O₈, eV": 2.86, "start": {"iao_charges": {"H271": 0.4, "O112": -1.03, "O216": -0.82}}, "top": {"iao_charges": {"H271": 0.37, "O112": -0.95, "O216": -0.9}}, "end": {"iao_charges": {"H271": 0.39, "O112": -0.85, "O216": -0.99}}}, "ends_in_HSE06": {"start": [{"atom": "H271", "bonds_angstrom": {"O216": 0.968}}, {"atom": "O112", "bonds_angstrom": {"Al179": 1.757, "Zn59": 1.967, "In31": 2.177}, "bond_angles_degrees": [94.5, 112.9, 147.6]}, {"atom": "O216", "bonds_angstrom": {"H271": 0.968, "Ga11": 1.944, "Zn47": 2.093, "Al179": 2.221}, "bond_angles_degrees": [89.2, 90.6, 101.3, 108.3, 113.6, 148.3]}], "end": [{"atom": "H271", "bonds_angstrom": {"O112": 0.971}}, {"atom": "O112", "bonds_angstrom": {"H271": 0.971, "Al179": 1.862, "Zn59": 2.088, "In31": 2.468}, "bond_angles_degrees": [90.9, 92.5, 96.1, 112.7, 113.4, 148.7]}, {"atom": "O216", "bonds_angstrom": {"Ga11": 1.85, "Al179": 1.853, "Zn47": 1.947}, "bond_angles_degrees": [98.6, 111.3, 148.8]}]}, "near_atoms_in_HSE06_angstrom": {"start": {"H271": [-0.72, -0.06, 0.04], "O216": [-0.84, -0.42, 0.94], "O112": [1.4, 0.38, -0.36], "Al179": [1.3, 0.02, 1.36], "Ga11": [-0.46, -2.32, 0.89], "O106": [1.32, -1.87, 1.17], "Zn59": [1.07, 2.28, -0.76], "O62": [0.81, 1.49, 2.28], "Zn47": [-2.85, 0.03, 1.29], "O138": [-0.7, 2.87, -0.11], "In31": [2.48, -1.44, -0.85], "O246": [-3.12, 0.57, -0.48], "Ga3": [-2.37, 2.35, -0.79], "O193": [-1.37, -3.06, -0.46], "O75": [0.42, -0.07, -3.41], "O134": [2.93, 0.0, 2.1], "Al192": [-0.81, 1.73, 3.1], "O226": [-2.5, 1.63, 2.51], "O101": [-1.14, -2.66, 2.61], "O215": [-0.8, 0.04, 3.89], "Zn56": [2.07, 1.1, -3.27], "O130": [4.27, -0.48, -0.4], "Al164": [-1.87, -1.37, 3.7], "O90": [3.41, 2.19, -2.12]}, "top, those over 0.1 Å from the start": {"H271": [0.0, 0.0, 0.0], "O216": [-0.68, -0.41, 0.88], "O112": [1.2, 0.33, -0.33], "Al179": [1.28, -0.02, 1.46], "Zn47": [-2.6, 0.06, 1.26], "Ga3": [-2.26, 2.31, -0.74], "O130": [4.13, -0.41, -0.38], "O90": [3.23, 2.17, -2.03]}, "end, those over 0.1 Å from the start": {"H271": [0.64, 0.15, -0.98], "O216": [-0.65, -0.45, 1.13], "Al179": [1.14, -0.02, 1.38], "O106": [1.4, -1.98, 1.05], "Zn59": [1.19, 2.47, -0.78], "Zn47": [-2.52, 0.05, 1.29], "O138": [-0.58, 2.86, -0.04], "In31": [2.6, -1.69, -0.81], "Ga3": [-2.22, 2.31, -0.69], "O75": [0.47, -0.07, -3.08], "O134": [2.83, -0.04, 2.08], "O130": [4.16, -0.45, -0.38], "O90": [3.29, 2.19, -2.06]}}, "run_times": ["r²SCAN relaxation in our DFT code (270 atoms): 85 s on 16 vCPUs (AMD EPYC).", "r²SCAN single point with a search for lower states in our DFT code, 4 runs (270 to 271 atoms): 137 to 191 s each on 16 vCPUs (AMD EPYC).", "sketches of the reaction's routes from a model of springs: 4 s on 2 vCPUs (AMD EPYC).", "searches for saddles and their ends with a learned potential, and not DFT (271 atoms): 18 s on one shared H100.", "r²SCAN single point in our DFT code, 3 runs (271 atoms): 50 to 61 s each on 16 vCPUs (AMD EPYC).", "r²SCAN relaxation of a reaction's end in our DFT code, 6 runs (271 atoms): 98 to 157 s each on 16 vCPUs (AMD EPYC).", "r²SCAN elastic band in our DFT code (271 atoms): 666 s on 16 vCPUs (AMD EPYC).", "HSE06 relaxation in our DFT code (270 atoms): 25 s on one H200.", "HSE06 single point with a search for lower states in our DFT code (270 atoms): 588 s on 32 vCPUs (AMD EPYC).", "HSE06 relaxation of a reaction's end in our DFT code (271 atoms): 17 s on one H100.", "HSE06 relaxation of a reaction's end in our DFT code (271 atoms): 20 s on one H200.", "HSE06 elastic band in our DFT code (271 atoms): 95 s on one H100.", "HSE06 single point with a search for lower states in our DFT code (271 atoms): 41 s on one H200.", "HSE06 single point with a search for lower states in our DFT code, 2 runs (271 atoms): 38 to 41 s each on one H100.", "HISS single point with a search for lower states in our DFT code, 3 runs (271 atoms): 56 to 67 s each on one H100.", "HISS single point with a search for lower states in our DFT code (270 atoms): 559 s on 32 vCPUs (AMD EPYC).", "r²SCAN displacements of hydrogen in our DFT code, 3 runs (271 atoms): 210 to 254 s each on 16 vCPUs (AMD EPYC)."]}